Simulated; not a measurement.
{"formula": "NaTlCdF6", "space_group": "P4_2nm", "property": "Bader charges", "method": {"name": "r²SCAN, with Bader's analysis of the density", "program": "our DFT code", "known_error": "In our tests on over 100 crystals, our DFT code's and VASP's mean charges of an element differed by 0.01 e in the median, and by about 0.3 e at most, in perchlorates, where our DFT code's match a calculation with all the electrons."}, "notes": ["A Bader charge is not an oxidation state: in a salt it's usually smaller, and in an alloy it also counts how the atoms share the space.", "Our own script averages the atoms' charges, and gives any maximum of the density on a bond between two like atoms of a non-metal or metalloid to those atoms.", "The values leave out spin–orbit coupling.", "The remaining notes are on the crystal's structure and ground state.", "The gap of a halide in r²SCAN is typically 25 to 35% too narrow, by our tests."], "structure": {"cell": {"a": 5.107, "c": 10.48}, "sites": [["Na", "2a", 0, 0, 0], ["Tl", "2a", 0, 0, 0.334], ["Cd", "2a", 0, 0, 0.6666], ["F", "4c", 0.1892, 0.1892, 0.4963], ["F", "4c", 0.1939, 0.1939, 0.1747], ["F", "4c", 0.1997, 0.1997, 0.8298]], "relaxed_in": "r²SCAN", "starting_structure": "a calculated one from the Alexandria database"}, "values": {"mean_charges_e": {"Na": 0.91, "Tl": 1.95, "Cd": 1.53, "F": -0.73}, "mean_basin_volumes_Å3": {"Na": 8.1, "Tl": 15.3, "Cd": 14.7, "F": 16.4}}, "ground_state": {"method": "r²SCAN", "program": "our DFT code", "energy_above_hull_meV_per_atom": 25, "magnetic_order": "none"}, "run_times": {"this_property": ["Our DFT code, r²SCAN single point with Bader charges (18 atoms, 150 k-points): 39 s on 4 vCPUs (Intel Xeon)."]}}